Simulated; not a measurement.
{"formula": "Mg(NO3)2", "space_group": "P-3m1", "property": "electric field gradients and quadrupole couplings", "method": {"name": "r²SCAN+rVV10", "program": "dft", "known_error": "In our tests on 74 crystals, 83 quadrupole couplings of various elements lay typically 10% from the measured ones, and within 25% four times in five, though small ones can be far off."}, "notes": ["The gradients are for atoms at rest. Vzz is the tensor's principal value of largest size. A coupling is the size of eQVzz/h, for the isotope's tabulated quadrupole moment Q (Stone, IAEA, INDC(NDS)-0833, 2021).", "The remaining notes are on the crystal's structure and ground state.", "The gap in r²SCAN+rVV10 is typically 20 to 30% too narrow, by our tests."], "caution": "Some of these results are doubtful; see the notes after them.", "structure": {"cell": {"a": 5.018, "c": 5.03}, "sites": [["Mg", "1a", 0, 0, 0], ["N", "2d", "1/3", "2/3", 0.2331], ["O", "6i", 0.1903, 0.8097, 0.2389]], "relaxed_in": "r²SCAN+rVV10", "starting_structure": "a calculated one from the Alexandria database"}, "values": {"sites": {"Mg": {"Vzz_1e21_V_per_m2": 0.78, "asymmetry": 0.0, "isotope": "25Mg", "quadrupole_coupling_size_MHz": 3.74, "highest_NQR_line_MHz": 1.12}, "N": {"Vzz_1e21_V_per_m2": -0.55, "asymmetry": 0.0, "Vzz_axis": "along c", "isotope": "14N", "quadrupole_coupling_size_MHz": 0.274, "highest_NQR_line_MHz": 0.205}, "O": {"Vzz_1e21_V_per_m2": 22.1, "asymmetry": 0.9, "isotope": "17O", "quadrupole_coupling_size_MHz": 13.7, "highest_NQR_line_MHz": 3.68}}}, "ground_state": {"method": "r²SCAN+rVV10", "program": "dft", "energy_above_hull_meV_per_atom": 79, "magnetic_order": "none"}, "notes_on_the_results": {"notes": ["By Löwdin's projections, N's p orbital along the axis of Vzz holds 1.14 electrons, and the two across it 0.98 each on average. These counts move charge from anions to cations, so they compare only between sites with like neighbours, and to about 0.03 electron. In our tests an imbalance of under 0.2 electron followed the gradient poorly.", "Where the asymmetry is near 1, Vzz's sign and axis say little.", "The remaining notes are on the crystal's structure and ground state.", "The crystal lies 79 meV per atom above another structure of this formula, one from the Materials Project in space group Pa-3."]}, "run_times": {"this_property": ["r²SCAN+rVV10 single point with electric field gradients (9 atoms, 486 k-points): 8 s on 4 vCPUs (Intel Xeon).", "r²SCAN+rVV10 single point (9 atoms, 486 k-points): 10 s on 4 vCPUs (Intel Xeon).", "Together these used 72 vCPU-seconds."]}}